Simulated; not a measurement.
{"material": "amorphous Ge₂₀Te₃₀S₂₅Se₂₅", "nominal_atomic_percent": {"Ge": 20.0, "S": 25.0, "Se": 25.0, "Te": 30.0}, "how_its_cells_were_made": "A learned potential (a NEP) cooled 6 melts of about 100 atoms (starting temperature 1200 K) at 0.7 K/ps, under 0.3 GPa, and another, PET-MAD, annealed them. VASP, in r²SCAN+rVV10 without spin, then relaxed each glass's atoms and volume at 0 K. The melts were cooled under a load, which was chosen to bring six trial glasses near their measured densities. So fast a quench leaves more disorder than a real glass has, and the composition may really crystallise or unmix.", "cell": "Number 4 of 6. One cell's values scatter about the glass's.", "atoms_in_the_cell": {"Ge": 20, "S": 25, "Se": 25, "Te": 30}, "structure": {"method": "A learned potential's quench, last relaxed in r²SCAN+rVV10 by our DFT code.", "cubic_cell_side_angstrom": 14.86, "positions_angstrom": {"Ge": [[8.52, 7.21, 0.07], [14.13, 12.24, 9.1], [4.06, 10.77, 12.15], [4.4, 1.61, 10.5], [2.29, 13.52, 10.76], [6.95, 8.9, 12.2], [12.21, 1.59, 12.69], [4.3, 0.75, 3.86], [0.02, 7.39, 1.49], [5.44, 2.97, 13.83], [9.25, 0.06, 13.1], [7.56, 5.39, 12.32], [3.68, 13.38, 2.09], [9.45, 9.01, 2.77], [5.97, 3.51, 1.98], [1.33, 10.58, 2.29], [11.88, 10.3, 8.8], [6.81, 6.8, 2.94], [1.91, 12.51, 14.12], [13.21, 9.11, 3.12]], "S": [[1.94, 8.56, 1.58], [5.91, 10.5, 13.39], [2.4, 0.23, 2.79], [14.71, 10.54, 3.97], [7.25, 9.56, 10.1], [3.9, 13.33, 14.74], [10.27, 14.06, 11.27], [13.33, 8.97, 0.91], [4.92, 2.89, 3.88], [6.56, 7.74, 0.94], [7.7, 4.73, 2.78], [8.67, 5.11, 14.23], [14.0, 7.07, 3.58], [8.07, 8.1, 4.27], [5.64, 14.1, 2.9], [10.24, 7.38, 1.47], [13.44, 10.99, 7.35], [6.56, 3.45, 11.95], [10.11, 2.15, 13.19], [0.36, 5.6, 0.41], [2.61, 0.51, 9.6], [2.16, 10.47, 13.25], [5.49, 11.83, 5.58], [12.95, 2.52, 10.79], [4.31, 12.86, 11.43]], "Se": [[1.58, 11.85, 9.25], [9.83, 13.54, 4.31], [5.74, 6.9, 12.37], [8.94, 5.8, 10.44], [11.21, 9.69, 4.23], [12.37, 14.15, 12.02], [4.54, 4.62, 0.44], [6.71, 1.76, 0.57], [0.86, 13.99, 12.6], [4.05, 9.19, 10.38], [13.57, 14.56, 8.74], [3.64, 1.84, 12.75], [6.97, 14.6, 12.74], [11.46, 7.95, 8.72], [10.07, 14.04, 0.31], [4.18, 3.2, 8.74], [0.31, 12.27, 0.95], [8.32, 10.82, 1.68], [3.82, 0.33, 6.15], [9.82, 4.38, 5.78], [13.76, 2.02, 14.41], [9.87, 11.55, 8.36], [12.9, 11.12, 10.8], [9.12, 8.65, 13.13], [3.37, 11.32, 3.18]], "Te": [[12.22, 12.82, 3.77], [12.15, 1.82, 1.58], [7.59, 4.2, 8.98], [7.27, 13.18, 6.34], [0.91, 4.53, 11.86], [13.08, 4.88, 11.19], [0.23, 6.14, 7.84], [1.28, 6.99, 12.98], [4.74, 10.63, 7.61], [13.55, 0.32, 3.93], [11.24, 4.38, 7.89], [4.5, 6.6, 4.04], [11.05, 2.32, 4.87], [9.85, 11.54, 14.64], [8.76, 11.47, 10.61], [3.23, 5.48, 9.61], [6.63, 0.22, 10.1], [6.15, 0.88, 7.0], [12.78, 7.26, 6.68], [10.0, 0.18, 6.47], [2.01, 7.25, 6.02], [0.23, 2.88, 6.71], [1.7, 8.22, 10.37], [0.11, 14.82, 6.56], [9.72, 2.33, 9.04], [0.48, 3.53, 4.1], [5.45, 6.83, 8.42], [12.87, 4.16, 2.86], [2.27, 9.91, 6.64], [5.99, 5.45, 6.16]]}}, "density": {"method": "The volume that VASP's r²SCAN+rVV10 gave after the learned potential's quench.", "known_error": "It was about 4% under the measured density in 32 chalcogenide glasses and films.", "g_per_cm3": 4.08}, "thermal_conductivity": {"method": "Calculated by the harmonic theory of Allen and Feldman, in r²SCAN+rVV10 without spin, by our plane-wave PAW DFT code. That relaxed the cell's atoms again at its volume, to 0.003 eV/Å, and found its force constants by perturbation theory, at 300 eV and Γ. They were interpolated to 4×4×4 wavevectors, with the long-ranged forces of the Born charges. A mode's diffusivity sums its couplings to the others by the heat flux, and we gave that sum's delta function a Gaussian's standard deviation of 0.41 meV, which is four spacings of the lower half of the modes. The modes have Bose–Einstein statistics, and the structure is frozen at every temperature. Anharmonicity, the long free paths of sound waves, any electrons' heat and a film's interfaces are left out.", "known_error": "It usually reads low, and it failed its check on changes. For about 35 chalcogenide glasses and films at room temperature, it gave a median of about 0.75 of the measured value, and 0.6 to 1.15 for eight in ten. Most bulk selenides read about 0.7, as did Ge₂Sb₂Te₅, the best-measured film, while one laboratory's films and two Te-rich glasses mostly read high. It followed the changes among bulk Ge–Ga–Se glasses, but among like tellurides it did worse than assuming none. Other temperatures are unchecked, and many such glasses soften or crystallise below 600 K.", "at_300_k_w_per_m_k": 0.137, "along_x_y_and_z_at_300_k_w_per_m_k": [0.123, 0.154, 0.135], "by_temperature_w_per_m_k": {"100 K": 0.125, "150 K": 0.132, "200 K": 0.135, "250 K": 0.136, "300 K": 0.137, "400 K": 0.138, "500 K": 0.139, "600 K": 0.139}}, "dielectric_response": {"method": "Perturbation theory in r²SCAN+rVV10 by our DFT code, on one shifted k-point, with the ions' part from the harmonic modes at Γ. One soft mode can dominate that part in a cell.", "known_error": "These weren't checked against measurements, and defect levels in a quenched cell's gap can inflate them. In 99 chalcogenide cells the electronic constant was a median 6% above that of a method in VASP, and the static one 9%.", "electronic_dielectric_constant": 7.74, "static_dielectric_constant": 13.3, "mean_born_charges_e": {"Ge": 2.72, "S": -1.61, "Se": -1.12, "Te": 0.46}}, "run_times": ["r²SCAN+rVV10 relaxation, perturbation theory with a field and Allen–Feldman sums in our DFT code (100 atoms): 1,069 s on 16 vCPUs (AMD EPYC)."]}